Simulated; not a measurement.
{"formula": "LaGeSbO6", "space_group": "P312", "property": "Raman spectrum", "method": {"name": "harmonic modes at Γ, from force constants, Born charges and Raman tensors by perturbation theory in r²SCAN, with Placzek's formula for a powder's areas at 532 nm and 300 K, off resonance", "program": "The DFT code, with our own scripts for the modes, their symmetries and their areas", "known_error": "In our tests on 40 insulators, half of 110 measured Raman lines were met within 1.4%, and nine in ten within 7%; the line of largest area was the one that is measured strongest in 8 of 10 crystals (whose spectra we took from memory), and no efficiency was set against a measured one."}, "notes": ["Strongest means of largest area. Widths aren't calculated, and a narrow line may stand taller.", "Only a few kinds of bond are examined in naming a mode's motion, so it may also stretch others.", "Stability away from Γ wasn't calculated.", "The values leave out spin–orbit coupling.", "The remaining notes are on the crystal's structure and ground state.", "The gap in r²SCAN is typically 20 to 30% too narrow, by our tests."], "structure": {"cell": {"a": 5.127, "c": 5.246}, "sites": [["La", "1a", 0, 0, 0], ["Ge", "1d", "1/3", "2/3", 0.5], ["Sb", "1f", "2/3", "1/3", 0.5], ["O", "6l", 0.0116, 0.3803, 0.2933]], "relaxed_in": "r²SCAN", "starting_structure": "a calculated one, made by putting other elements into a structure from the Materials Project or the Crystallography Open Database and relaxing it with the learned potential PET-OMat"}, "values": {"lines_allowed_by_symmetry": 11, "strongest_line_cm-1": 704, "strongest_line_percent_of_area": 61, "strongest_line_efficiency_1e-9_per_cm_per_sr": 170, "total_efficiency_1e-9_per_cm_per_sr": 280, "lines": [{"frequency_cm-1": 120, "symmetry": "E", "area_percent_of_strongest": "<1", "kinetic_energy_and_motion": "La 67%"}, {"frequency_cm-1": 235, "symmetry": "E", "area_percent_of_strongest": 25, "kinetic_energy_and_motion": "O 95%"}, {"frequency_cm-1": 307, "symmetry": "E", "area_percent_of_strongest": "<1", "kinetic_energy_and_motion": "O 81%, Sb 16%"}, {"frequency_cm-1": 343, "symmetry": "A1", "area_percent_of_strongest": 1, "kinetic_energy_and_motion": "O 100%"}, {"frequency_cm-1": 344, "symmetry": "E", "area_percent_of_strongest": 4, "kinetic_energy_and_motion": "Ge 66%, Sb 26%"}, {"frequency_cm-1": 432, "symmetry": "E", "area_percent_of_strongest": 5, "kinetic_energy_and_motion": "O 93%; stretches Ge–O"}, {"frequency_cm-1": 500, "symmetry": "E", "area_percent_of_strongest": 7, "kinetic_energy_and_motion": "O 90%; stretches Sb–O and Ge–O"}, {"frequency_cm-1": 547, "symmetry": "E", "area_percent_of_strongest": 1, "kinetic_energy_and_motion": "O 100%; stretches Sb–O"}, {"frequency_cm-1": 649, "symmetry": "A1", "area_percent_of_strongest": 2, "kinetic_energy_and_motion": "O 100%; stretches Ge–O"}, {"frequency_cm-1": 677, "symmetry": "E", "area_percent_of_strongest": 18, "kinetic_energy_and_motion": "O 97%; stretches Sb–O"}, {"frequency_cm-1": 704, "symmetry": "A1", "area_percent_of_strongest": 100, "kinetic_energy_and_motion": "O 100%; stretches Sb–O"}], "optical_modes_by_where_symmetry_allows_them": {"Raman": "3A1", "infrared": "5A2", "Raman and infrared": "8E"}, "mean_electronic_permittivity": 3.69}, "ground_state": {"method": "r²SCAN", "program": "dft", "energy_above_hull_meV_per_atom": 0, "magnetic_order": "none"}, "notes_on_the_results": {"notes": ["In the vibration at 704 cm⁻¹, with the largest move of an atom taken as 0.1 Å, the first-order changes of length include +0.04 Å for Ge–O (1.91 Å long), +0.09 Å for Sb–O (1.98 Å long) and −0.09 Å for La–O (2.46 Å long).", "Polar modes are given at their transverse frequencies, with only the Raman area that is scattered within about 15 cm⁻¹ of those. Their longitudinal and oblique waves scatter at other frequencies, up to 721 cm⁻¹, and are left out of the lines, the total and the shares."]}, "run_times": {"this_property": ["r²SCAN DFPT Γ-point phonons, permittivity and Born charges with their ground state (9 atoms, 81 k-points, further k-points of its own for the field's response): 40 s on 4 vCPUs (Intel Xeon 6975P-C).", "r²SCAN DFPT Raman tensors and χ⁽²⁾ with their ground state (9 atoms, 3×3×3 k-mesh, 4×4×4 k-mesh for the density and further k-points of its own for the field's response): 30 s on 16 vCPUs (AMD EPYC).", "Together these used 11 vCPU-minutes."]}}